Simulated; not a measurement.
{"material": "I4/mmm MoSi₂(101) on Pnma PtSi(011)", "family": "joints between two conductors", "design": {"substrate": "PtSi", "film": "MoSi2", "fit": 1}, "method": "One abrupt interface between two stoichiometric slabs in vacuum, at 0 K, with the film strained to the substrate. Indices are on the axes of each space group's standard setting. Each crystal was relaxed beforehand in r²SCAN+rVV10 in VASP. The learned potential PET-MAD ranked its faces and endings, and with D3 chose the arrangement, and but for magnetic metals and some other magnets set the film's thinning and inner displacements and each slab's far face, which DFT holds as they are. r²SCAN+rVV10 in our DFT code (PAW, 480 eV, dipole correction) relaxed up to 6 Å on each side of the interface, and the same atoms of each slab alone, for up to three pairs of endings. The values are those of the pair with the highest work of separation less the cost of its two cuts, which is the potential's less what the bare slabs gain in DFT.", "check_against_measurements": {"summary": "The works were compared with published values for 30 pairs. The 6 pairs of solid elements, whose values rest on estimated surface energies, were 0.27 J/m² off (root mean square), but the 24 of a metal on a carbide, nitride or boride, mostly measured as liquid drops and then raised by 28% (the median by which the solid metals' calculated surface energies exceed their liquids' measured surface tensions), were 1.3 J/m² too high on average, and their differences hardly beat predicting none (1.15 against 1.26 J/m²). The work functions of 41 faces, nearly all of elements, were 0.31 eV off, and 0.11 eV too low on average. Works between other compounds, and the distance, are unchecked. About a fifth of the library was added after this comparison: most of its magnets, ordered alloys and semimetals, every crystal of over 24 atoms, and those with Pr, Nd or a noble gas.", "properties": {"work of separation": {"bar": "missed, with an error in a change of 1.18 J/m², against a bar of 0.45 and 1.44 for predicting no change", "least_change_taken_as_resolved": "1.45 J/m²"}, "contact potential": {"bar": "missed, with an error in a change of 0.41 eV, against a bar of 0.30 and 0.82 for predicting no change", "least_change_taken_as_resolved": "0.45 eV"}}}, "warnings": ["Nothing tests how far the two crystals would react in time, or whether this interface could be grown. Other faces, endings or oxygen contents can give very different values."], "substrate": {"formula": "PtSi", "space_group": "Pnma", "lattice_lengths_A": [5.611, 3.606, 5.932], "face": "(011)", "cells_in_the_ending": 1, "outer_planes_before_relaxing": "Si₂, Pt₂ at 0.9 Å, Pt₂ at 1.2 Å, Si₂ at 2.1 Å", "on_the_relaxed_bare_face": "each element's outermost atom lies at a depth of 0.0 Å for Si and 1.0 Å for Pt", "bare_work_function_eV": 5.03}, "film": {"formula": "MoSi2", "space_group": "I4/mmm", "lattice_lengths_A": [3.198, 3.198, 7.817], "face": "(101)", "cells_in_the_ending": 1, "outer_planes_before_relaxing": "Si, Mo at 1.0 Å, Si at 2.0 Å, Si at 3.0 Å", "on_the_relaxed_bare_face": "each element's outermost atom lies at a depth of 0.0 Å for Si and 0.9 Å for Mo", "note": "The lattice lengths are the unstrained crystal's, and the bare levels the strained film's.", "bare_work_function_eV": 5.14}, "fit": "9 cells of MoSi₂(101) on 3 of PtSi(011), with [1-5-1] along [11-1], in 116.8 Å² and 204 atoms; the film is strained by −1.3% and −2.6% in the plane and +0.9% along its normal", "values": {"work_of_separation_J_per_m2": 2.5, "shortest_distance_across_A": 2.23, "contact_potential_eV": 0.11}, "standard_errors": {}, "definitions": {"work_of_separation_J_per_m2": "The energy to part the interface into two relaxed slabs, with the film still strained.", "shortest_distance_across_A": "The shortest distance between an atom of the substrate and one of the film.", "contact_potential_eV": "The film's work function less the substrate's, on the bare faces that join."}, "search": ["the learned potential PET-MAD, with D3's dispersion, relaxed 32 placings, and has a work of separation of 2.85 J/m² for this one", "PtSi ends, before relaxing and in one cell of its face, in Si₂, Pt₂ at 0.9 Å, Pt₂ at 1.2 Å, Si₂ at 2.1 Å", "MoSi₂ ends, before relaxing and in one cell of its face, in Si, Mo at 1.0 Å, Si at 2.0 Å, Si at 3.0 Å"], "other_endings": [], "bonding": "shortest distance across 2.23 Å (Si–Si, the film's atom first); contacts within 1.17 times their covalent radii and 0.7 Å of both atoms' shortest: Si–Si 5.1 per nm² at 2.23–2.54 Å, Mo–Si 5.1 per nm² at 2.44–2.87 Å, Si–Pt 8.6 per nm² at 2.48–2.78 Å, Mo–Pt 2.6 per nm² at 3.04–3.34 Å", "structure": {"cell_A": [[5.611, 6.942, 0.0], [-11.221, 6.942, 0.0], [0.0, 0.0, 38.4]], "symbols": "Si Si Pt Pt Pt Pt Si Si Si Si Pt Pt Pt Pt Si Si Si Si Pt Pt Pt Pt Si Si Si Si Pt Pt Pt Pt Si Si Si Si Pt Pt Pt Pt Si Si Si Si Pt Pt Pt Pt Si Si Si Si Pt Pt Pt Pt Si Si Si Si Pt Pt Pt Pt Si Si Si Si Pt Pt Pt Pt Si Si Si Si Pt Pt Pt Pt Si Si Si Si Pt Pt Pt Pt Si Si Si Si Pt Pt Pt Pt Si Si Si Mo Si Si Mo Si Si Mo Si Si Mo Si Si Mo Si Si Mo Si Si Mo Si Si Mo Si Si Mo Si Si Mo Si Si Mo Si Si Mo Si Si Mo Si Si Mo Si Si Mo Si Si Mo Si Si Mo Si Si Mo Si Si Mo Si Si Mo Si Si Mo Si Si Mo Si Si Mo Si Si Mo Si Si Mo Si Si Mo Si Si Mo Si Si Mo Si Si Mo Si Si Mo Si Si Mo Si Si Mo Si Si Mo Si Si Mo Si Si Mo Si Si Mo Si", "substrate_atoms": 96, "positions_from_the_learned_potential_A": [[-0.97, 9.99, 7.63], [-7.45, 6.52, 7.63], [-2.81, 8.59, 8.44], [-5.61, 5.12, 8.44], [-2.77, 11.45, 8.67], [-5.66, 7.98, 8.68], [-4.6, 10.03, 9.41], [-9.44, 6.56, 9.41], [-6.64, 4.79, 10.56], [-1.77, 8.26, 10.56], [-2.81, 10.31, 11.43], [-5.61, 6.84, 11.43], [-8.44, 6.26, 11.69], [-5.59, 9.73, 11.69], [-4.62, 11.78, 12.56], [-3.8, 8.31, 12.56], [-6.64, 6.56, 13.6], [-1.8, 10.02, 13.62], [-2.84, 12.15, 14.43], [-0.01, 8.6, 14.51], [-2.85, 8.02, 14.76], [-5.66, 11.52, 14.67], [-10.24, 6.64, 15.57], [-3.86, 10.12, 15.46], [-0.99, 8.17, 16.73], [-7.56, 4.84, 16.65], [-2.86, 6.86, 17.49], [-0.06, 10.38, 17.08], [-2.81, 9.68, 17.58], [-5.63, 13.15, 17.69], [-4.69, 8.38, 18.59], [-3.87, 11.66, 18.62], [-6.58, 9.99, 7.63], [3.78, 6.52, 7.63], [-8.42, 8.59, 8.44], [-5.61, 12.06, 8.44], [2.85, 4.51, 8.67], [-0.05, 1.03, 8.68], [1.01, 3.09, 9.41], [1.79, 6.56, 9.41], [-6.64, 11.73, 10.56], [-7.38, 8.26, 10.56], [-8.42, 10.31, 11.43], [-5.61, 13.78, 11.43], [2.78, 6.26, 11.69], [0.02, 2.78, 11.69], [0.99, 4.84, 12.56], [-9.41, 8.31, 12.56], [4.57, 6.59, 13.62], [-7.46, 10.04, 13.63], [2.79, 5.17, 14.52], [-5.68, 8.62, 14.44], [-8.45, 8.06, 14.83], [0.02, 4.58, 14.8], [1.05, 6.62, 15.78], [1.85, 3.19, 15.75], [-6.71, 8.28, 16.71], [3.78, 4.88, 16.73], [-8.47, 6.87, 17.77], [-5.56, 10.32, 17.28], [-8.2, 9.81, 18.08], [0.14, 6.31, 18.07], [1.07, 1.44, 18.41], [2.51, 5.15, 19.0], [-0.97, 3.05, 7.63], [-1.84, 6.52, 7.63], [2.8, 8.59, 8.44], [-0.0, 5.12, 8.44], [-2.77, 4.51, 8.67], [-0.05, 7.98, 8.68], [-4.6, 3.09, 9.41], [-3.83, 6.56, 9.41], [-1.03, 4.79, 10.56], [-1.77, 1.32, 10.56], [-2.81, 3.37, 11.43], [-0.0, 6.84, 11.43], [-2.83, 6.26, 11.69], [0.02, 9.73, 11.69], [-4.62, 4.84, 12.56], [1.81, 8.31, 12.56], [-0.97, 6.56, 13.65], [-1.8, 3.11, 13.64], [-2.76, 5.17, 14.52], [-0.03, 1.7, 14.46], [2.79, 8.04, 14.8], [-5.61, 4.59, 14.62], [-4.67, 6.61, 15.62], [-3.74, 3.19, 15.63], [-1.02, 1.45, 16.75], [-1.72, 4.85, 16.81], [2.84, 7.05, 17.66], [0.13, 3.46, 17.49], [-2.83, 2.93, 17.94], [-5.81, 6.25, 17.8], [0.55, 8.79, 18.65], [-4.02, 4.95, 18.48], [-9.99, 7.87, 30.77], [-1.09, 1.36, 29.82], [0.93, 2.58, 28.91], [-1.39, 3.02, 27.92], [0.02, 1.15, 26.89], [-9.15, 9.3, 25.92], [-0.23, 2.8, 24.94], [-10.02, 7.87, 23.94], [-1.11, 1.36, 22.94], [0.95, 2.64, 21.93], [3.57, 6.81, 21.0], [-0.08, 1.12, 20.29], [-2.51, 3.24, 30.77], [-4.83, 3.68, 29.82], [-2.81, 4.89, 28.91], [-5.13, 5.33, 27.92], [-3.72, 3.46, 26.89], [-1.67, 4.67, 25.92], [-3.97, 5.11, 24.93], [-2.54, 3.24, 23.95], [-4.86, 3.7, 22.92], [-2.8, 4.93, 21.95], [-0.11, 9.16, 21.05], [-3.7, 3.35, 20.22], [1.86, 4.01, 30.77], [-0.47, 4.45, 29.82], [1.55, 5.66, 28.91], [-0.77, 6.1, 27.92], [0.65, 4.23, 26.89], [2.69, 5.44, 25.92], [0.39, 5.88, 24.94], [1.82, 4.0, 23.94], [-0.52, 4.45, 22.94], [1.52, 5.59, 22.02], [-1.41, 3.01, 21.05], [0.41, 4.27, 19.85], [-6.25, 5.56, 30.77], [-8.57, 5.99, 29.82], [-6.55, 7.2, 28.91], [-8.87, 7.65, 27.92], [-7.46, 5.78, 26.89], [-5.41, 6.99, 25.92], [-7.7, 7.43, 24.93], [-6.28, 5.56, 23.92], [-8.57, 6.02, 22.93], [-6.53, 7.21, 21.92], [-3.81, 11.52, 21.05], [-7.45, 5.88, 19.93], [-1.88, 6.33, 30.77], [-4.21, 6.76, 29.82], [-2.19, 7.98, 28.91], [-4.51, 8.42, 27.92], [-3.09, 6.55, 26.89], [-1.05, 7.76, 25.92], [-3.35, 8.2, 24.93], [-1.93, 6.32, 23.96], [-4.24, 6.76, 22.92], [-2.18, 8.0, 21.97], [-5.08, 5.36, 20.9], [-3.01, 6.67, 20.0], [2.48, 7.1, 30.77], [0.15, 7.53, 29.82], [2.17, 8.75, 28.91], [-0.15, 9.19, 27.92], [1.27, 7.32, 26.89], [-2.29, 1.59, 25.92], [1.02, 8.97, 24.93], [2.45, 7.08, 23.95], [0.12, 7.53, 22.96], [2.19, 8.7, 22.02], [-0.78, 6.1, 21.07], [1.23, 7.19, 20.21], [-5.62, 8.64, 30.77], [-7.95, 9.08, 29.82], [-5.93, 10.29, 28.91], [2.97, 3.79, 27.92], [-6.84, 8.86, 26.89], [-4.79, 10.07, 25.92], [-7.08, 10.51, 24.93], [-5.66, 8.64, 23.94], [-7.97, 9.06, 22.92], [-5.89, 10.32, 21.94], [-8.86, 7.68, 20.97], [-6.81, 8.94, 20.06], [-1.26, 9.41, 30.77], [-3.59, 9.85, 29.82], [-1.57, 11.06, 28.91], [-3.89, 11.5, 27.92], [-2.47, 9.63, 26.89], [-6.03, 3.9, 25.92], [-2.71, 11.29, 24.93], [-1.29, 9.42, 23.96], [-3.59, 9.86, 22.96], [-1.52, 11.08, 21.9], [-4.5, 8.44, 21.05], [-2.46, 9.62, 20.0], [-5.0, 11.73, 30.77], [3.89, 5.22, 29.82], [-5.31, 13.38, 28.91], [3.59, 6.88, 27.92], [-6.21, 11.95, 26.89], [-9.77, 6.22, 25.92], [4.76, 6.65, 24.94], [-5.03, 11.73, 23.95], [3.87, 5.21, 22.93], [-5.27, 13.33, 21.98], [3.0, 3.81, 20.97], [-6.09, 12.01, 19.98]], "relaxed_positions_A": [[-0.97, 9.99, 7.63], [-7.45, 6.52, 7.63], [-2.81, 8.59, 8.44], [-5.61, 5.12, 8.44], [-2.77, 11.45, 8.67], [-5.66, 7.98, 8.68], [-4.6, 10.03, 9.41], [-9.44, 6.56, 9.41], [-6.64, 4.79, 10.56], [-1.77, 8.26, 10.56], [-2.81, 10.31, 11.43], [-5.61, 6.84, 11.43], [-8.44, 6.26, 11.69], [-5.59, 9.73, 11.69], [-4.62, 11.78, 12.56], [-3.8, 8.31, 12.56], [-6.63, 6.58, 13.6], [-1.79, 10.04, 13.62], [-2.82, 12.15, 14.44], [-0.03, 8.62, 14.56], [-2.84, 8.04, 14.78], [-5.66, 11.54, 14.69], [-10.22, 6.65, 15.58], [-3.86, 10.13, 15.49], [-0.99, 8.17, 16.79], [-7.54, 4.84, 16.66], [-2.89, 6.88, 17.53], [-0.06, 10.4, 17.11], [-2.82, 9.7, 17.6], [-5.63, 13.18, 17.71], [-4.67, 8.42, 18.64], [-3.91, 11.69, 18.65], [-6.58, 9.99, 7.63], [3.78, 6.52, 7.63], [-8.42, 8.59, 8.44], [-5.61, 12.06, 8.44], [2.85, 4.51, 8.67], [-0.05, 1.03, 8.68], [1.01, 3.09, 9.41], [1.79, 6.56, 9.41], [-6.64, 11.73, 10.56], [-7.38, 8.26, 10.56], [-8.42, 10.31, 11.43], [-5.61, 13.78, 11.43], [2.78, 6.26, 11.69], [0.02, 2.78, 11.69], [0.99, 4.84, 12.56], [-9.41, 8.31, 12.56], [4.57, 6.61, 13.62], [-7.44, 10.05, 13.62], [2.79, 5.16, 14.49], [-5.66, 8.62, 14.46], [-8.43, 8.09, 14.83], [0.05, 4.6, 14.8], [1.05, 6.63, 15.79], [1.84, 3.2, 15.79], [-6.7, 8.3, 16.72], [3.79, 4.86, 16.72], [-8.48, 6.88, 17.64], [-5.55, 10.34, 17.28], [-8.2, 9.8, 18.1], [0.19, 6.31, 18.1], [1.07, 1.44, 18.45], [2.46, 5.17, 18.98], [-0.97, 3.05, 7.63], [-1.84, 6.52, 7.63], [2.8, 8.59, 8.44], [-0.0, 5.12, 8.44], [-2.77, 4.51, 8.67], [-0.05, 7.98, 8.68], [-4.6, 3.09, 9.41], [-3.83, 6.56, 9.41], [-1.03, 4.79, 10.56], [-1.77, 1.32, 10.56], [-2.81, 3.37, 11.43], [-0.0, 6.84, 11.43], [-2.83, 6.26, 11.69], [0.02, 9.73, 11.69], [-4.62, 4.84, 12.56], [1.81, 8.31, 12.56], [-0.97, 6.58, 13.65], [-1.79, 3.12, 13.64], [-2.73, 5.17, 14.55], [-0.03, 1.72, 14.5], [2.77, 8.05, 14.78], [-5.59, 4.62, 14.65], [-4.63, 6.63, 15.66], [-3.75, 3.18, 15.65], [-1.03, 1.49, 16.77], [-1.74, 4.86, 16.85], [2.87, 7.02, 17.58], [0.11, 3.47, 17.53], [-2.85, 2.94, 17.96], [-5.8, 6.28, 17.81], [0.6, 8.8, 18.68], [-4.05, 4.95, 18.54], [-9.98, 7.88, 30.86], [-1.09, 1.37, 29.9], [0.93, 2.59, 28.99], [-1.39, 3.03, 28.0], [0.03, 1.16, 26.98], [-9.15, 9.31, 26.0], [-0.23, 2.81, 25.01], [-10.03, 7.88, 24.0], [-1.13, 1.37, 23.01], [0.93, 2.65, 22.0], [3.55, 6.85, 21.03], [-0.09, 1.18, 20.34], [-2.5, 3.25, 30.86], [-4.83, 3.69, 29.9], [-2.81, 4.9, 28.99], [-5.13, 5.34, 28.0], [-3.71, 3.47, 26.98], [-1.66, 4.68, 26.0], [-3.97, 5.13, 25.0], [-2.55, 3.25, 24.01], [-4.88, 3.7, 22.98], [-2.84, 4.93, 22.03], [-0.15, 9.16, 21.08], [-3.73, 3.37, 20.28], [1.86, 4.02, 30.86], [-0.46, 4.46, 29.9], [1.56, 5.67, 28.99], [-0.77, 6.12, 28.0], [0.65, 4.24, 26.98], [2.7, 5.46, 26.0], [0.39, 5.89, 25.02], [1.81, 4.02, 24.0], [-0.54, 4.46, 23.01], [1.5, 5.62, 22.09], [-1.45, 3.03, 21.1], [0.38, 4.29, 19.94], [-6.24, 5.57, 30.86], [-8.57, 6.0, 29.9], [-6.55, 7.22, 28.99], [-8.87, 7.66, 28.0], [-7.45, 5.79, 26.98], [-5.41, 7.0, 26.0], [-7.71, 7.44, 25.0], [-6.28, 5.57, 23.99], [-8.59, 6.02, 22.99], [-6.56, 7.21, 22.0], [-3.85, 11.55, 21.1], [-7.51, 5.96, 19.98], [-1.88, 6.34, 30.86], [-4.2, 6.77, 29.9], [-2.18, 7.99, 28.99], [-4.51, 8.43, 28.0], [-3.09, 6.56, 26.98], [-1.04, 7.77, 26.0], [-3.35, 8.21, 25.0], [-1.94, 6.34, 24.03], [-4.25, 6.77, 22.98], [-2.22, 8.02, 22.03], [-5.12, 5.37, 20.94], [-3.09, 6.68, 20.1], [2.49, 7.11, 30.86], [0.16, 7.54, 29.9], [2.18, 8.76, 28.99], [-0.14, 9.2, 28.0], [1.27, 7.33, 26.98], [-2.29, 1.6, 26.0], [1.02, 8.98, 25.01], [2.44, 7.1, 24.01], [0.1, 7.54, 23.03], [2.16, 8.72, 22.08], [-0.83, 6.13, 21.13], [1.18, 7.18, 20.29], [-5.62, 8.65, 30.86], [-7.94, 9.09, 29.9], [-5.92, 10.3, 28.99], [2.98, 3.8, 28.0], [-6.83, 8.87, 26.98], [-4.78, 10.08, 26.0], [-7.08, 10.53, 25.0], [-5.67, 8.66, 24.0], [-7.99, 9.09, 22.99], [-5.93, 10.35, 21.99], [-8.88, 7.71, 21.08], [-6.89, 8.95, 20.15], [-1.26, 9.42, 30.86], [-3.58, 9.86, 29.9], [-1.56, 11.07, 28.99], [-3.88, 11.52, 28.0], [-2.47, 9.64, 26.98], [-6.03, 3.91, 26.0], [-2.72, 11.3, 25.0], [-1.3, 9.43, 24.01], [-3.61, 9.87, 23.01], [-1.55, 11.09, 21.95], [-4.56, 8.45, 21.11], [-2.52, 9.64, 20.06], [-5.0, 11.74, 30.86], [3.9, 5.23, 29.9], [-5.3, 13.39, 28.99], [3.6, 6.89, 28.0], [-6.21, 11.96, 26.98], [-9.77, 6.23, 26.0], [4.76, 6.66, 25.01], [-5.05, 11.74, 24.01], [3.85, 5.24, 22.97], [-5.29, 13.38, 22.03], [2.94, 3.85, 20.97], [-6.12, 12.07, 20.04]], "largest_force_eV_per_A": 0.033}, "run_times": ["structure search with the learned potential PET-MAD and D3 (204 atoms): 355 s on 16 vCPUs (AMD EPYC).", "r²SCAN+rVV10 relaxation of a slab in our DFT code, 3 runs (96 to 204 atoms): 87 to 460 s each on 16 vCPUs (AMD EPYC).", "r²SCAN+rVV10 single point of a slab in our DFT code (204 atoms): 472 s on 60 vCPUs (Intel Xeon).", "r²SCAN+rVV10 single point of a slab in our DFT code, 2 runs (96 to 108 atoms): 98 to 116 s each on 16 vCPUs (AMD EPYC)."]}